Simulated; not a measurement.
{"formula": "FeP4", "space_group": "P2_1/c", "property": "relaxed structure and ground state", "method": {"name": "revPBE+D3", "program": "dft", "in_general": "The crystal is relaxed with density functional theory in a plane-wave PAW code, using revPBE+D3, with spin. That is revPBE, a GGA functional, with the D3(BJ) correction for dispersion forces. DFT starts from a learned potential's guess (PET-MAD or PET-OMat) where that lies near the starting structure, and from the starting structure too where the guess goes far. A few collinear magnetic orders are tried wherever a moment survives, and the relaxation keeps the starting symmetry unless such an order lowers it. All this is at 0 K, for perfectly ordered crystals, without zero-point energy, spin–orbit coupling or a Hubbard U."}, "values": {"volume_Å3_per_atom": 13.71, "density_g_per_cm3": 4.35, "formation_energy_eV_per_atom": -0.521, "band_gap_eV": 0.98, "least_direct_gap_eV": 1.01, "magnetic_order": "none"}, "structure": {"cell": {"a": 4.537, "b": 13.446, "c": 6.883, "beta": 101.51}, "sites": [["Fe", "2a", 0, 0, 0], ["Fe", "4e", 0.1414, 0.1707, 0.3808], ["P", "4e", 0.067, 0.7247, 0.8663], ["P", "4e", 0.1928, 0.5543, 0.2494], ["P", "4e", 0.2608, 0.6121, 0.696], ["P", "4e", 0.3453, 0.1069, 0.145], ["P", "4e", 0.367, 0.0562, 0.5694], ["P", "4e", 0.4948, 0.2199, 0.9653]], "relaxed_in": "revPBE+D3", "starting_structure": "a calculated one from the Materials Project", "before_relaxation": {"space_group": "P2_1/c", "cell": {"a": 4.608, "b": 13.618, "c": 6.985, "beta": 101.53}, "sites": [["Fe", "2a", 0, 0, 0], ["Fe", "4e", 0.1422, 0.1695, 0.3813], ["P", "4e", 0.0733, 0.7249, 0.8643], ["P", "4e", 0.1967, 0.5535, 0.2505], ["P", "4e", 0.264, 0.613, 0.6954], ["P", "4e", 0.3458, 0.1073, 0.1465], ["P", "4e", 0.3687, 0.0559, 0.5707], ["P", "4e", 0.4926, 0.2193, 0.9687]]}}, "notes_on_the_results": {"notes": ["Relaxed FeP₄: space group P2_1/c, 30 atoms in the primitive cell, 13.71 Å³ per atom, 4.35 g/cm³", "Neighbours: Fe1 and Fe2 have 6 P at 2.14 to 2.26 Å [FeP₆ octahedron, angles 77 to 102°]. P1, P2 and P4 have 2 P at 2.15 to 2.22 Å and 2 Fe at 2.20 to 2.26 Å. P3, P5 and P6 have 3 P at 2.15 to 2.26 Å and 1 Fe at 2.14 to 2.20 Å. The shortest Fe–Fe distance is 3.45 Å.", "Formation energy: −0.521 eV per atom, from ferromagnetic bcc Fe (space group Im-3m) and black P (space group Cmce; measured enthalpies usually start from red P or else from white P, which lies higher).", "Magnetism: no moments survive from a start with parallel spins.", "Band gap (revPBE+D3): 0.98 eV, indirect, from a point near k = (0.18, 0, −0.39) to a point near k = (0.2, 0, −0.24). At their nearest, the two edges' k-points lie 0.15 Å⁻¹ apart. The least direct gap is 1.01 eV, at a point near k = (0.22, 0, −0.33). Here k is in the reciprocal axes of the conventional cell."]}, "run_times": {"this_calculation": ["The learned potential PET-OMat, first guess at the structure, which DFT may not use (30 atoms): 12 s on 4 vCPUs (AMD EPYC).", "revPBE+D3 single point (30 atoms, 20 k-points, spin-polarised): 32 s on 4 vCPUs (AMD EPYC).", "revPBE+D3 single point (30 atoms, 96 k-points): 35 s on 16 vCPUs (Intel Xeon).", "revPBE+D3 relaxation (30 atoms, 56 k-points, 6 steps): 14 s on 16 vCPUs (AMD EPYC).", "revPBE+D3 single point with band energies, 3 runs (30 atoms, 24 k-points): from 25 s (bands at 28 k-points) to 54 s (bands at 85 k-points) on 16 vCPUs, summing to 1.9 min.", "s-dftd3, D3 dispersion energies at several volumes (30 atoms): 1 s on 4 vCPUs (AMD EPYC).", "Together these used 47 vCPU-minutes."]}}